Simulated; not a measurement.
{"formula": "FeTiF6", "space_group": "Immm", "property": "band gap and magnetic moments under pressure", "method": {"name": "r²SCAN+U (U = 2.5 eV on Fe and 1.4 eV on Ti), from cells of slightly less and more volume with the shape and atoms relaxed, at 0 K", "program": "dft", "known_error": "In our tests of r²SCAN on nine mostly stiff crystals without moments, the gap's dE/d ln V was on average 1.0 eV from the measured one and its dE/dP 7 meV per GPa, though a soft crystal's error per GPa can be many times that, and those tests say nothing of a magnet's slopes."}, "notes": ["The remaining notes are on the crystal's structure and ground state.", "In our tests on five chlorides and bromides, the gap in r²SCAN with a U was up to 1.5 eV too narrow. We have tested no fluoride, whose gap may be several eV too narrow.", "r²SCAN+U can choose the wrong magnetic order, or give one to a crystal that really has none.", "With a U, an order of the d orbitals can distort a crystal far more than it really does."], "caution": "Some of these results are doubtful; see the notes after them.", "structure": {"cell": {"a": 5.475, "b": 5.612, "c": 7.887}, "sites": [["Fe", "2a", 0, 0, 0], ["Ti", "2c", 0.5, 0.5, 0], ["F", "4i", 0, 0, 0.2633], ["F", "8n", 0.2578, 0.2634, 0]], "relaxed_in": "r²SCAN+U (U = 2.5 eV on Fe and 1.4 eV on Ti)", "starting_structure": "a guess, made by putting other elements into a known structure and scaling its cell"}, "values": {"gap_slope_with_pressure_meV_per_GPa": null, "gap_slope_with_log_volume_eV": null, "least_direct_gap_slope_with_log_volume_eV": null, "log_moment_slope_with_log_volume": null, "hydrostatic_bulk_modulus_GPa": null}, "ground_state": {"method": "r²SCAN+U", "program": "dft", "energy_above_hull_meV_per_atom": 7, "band_gap_eV": 1.5, "magnetic_order": "antiferromagnetic"}, "notes_on_the_results": {"notes": ["Under pressure the structure rearranges, with atoms moving by up to 0.33 Å, so the numbers that follow may be far off, and don't count as results. With 2% less and more volume (steps of 0.02 in ln V), and the shape and atoms relaxed, in the same magnetic order, the pressure changes by −0.73 and −1.72 GPa, which is a bulk modulus of 24.7 GPa. Each 1% of volume changes a by 0.46%, b by 0.09% and c by 0.45%. The r²SCAN+U gap changes by +48 meV when squeezed and by +73 meV when stretched. Those make no single slope. The squeezed side alone gives a dE/d ln V of −2.41 eV and the stretched side 3.67, and neither counts as a result. The least direct gap changes by +51 meV when squeezed and by +73 meV when stretched. Those make no single slope. The squeezed side alone gives a dE/d ln V of −2.57 eV and the stretched side 3.65, and neither counts as a result. The integral of the spin density's size, which is 0.50 μB per atom, changes by −0.04% when squeezed and by −0.05% when stretched, so d ln m/d ln V is 0.00.", "Its elastic constants didn't settle whether the structure is mechanically stable, and these results are for it with its symmetry kept.", "The remaining notes are on the crystal's structure and ground state.", "The crystal's relaxation began in space group Fm-3m with 8 atoms in the primitive cell, and didn't keep that symmetry.", "The crystal lies 7 meV per atom above another structure of this formula, one from our own calculations in space group P-1."]}, "run_times": {"this_property": ["r²SCAN+U relaxation in a fixed cell, 9 runs (16 atoms, 160 k-points, spin-polarised): from 19 s (1 step) to 3.0 min (7 steps) on 16 vCPUs (Intel Xeon), summing to 8.3 min.", "r²SCAN+U single point with band energies, 3 runs (16 atoms, 160 k-points, spin-polarised): from 25 s (bands at 58 k-points) to 33 s (bands at 59 k-points) on 16 vCPUs (Intel Xeon), summing to 84 s.", "Together these used 2.6 vCPU-hours."]}}